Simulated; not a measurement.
{"formula": "SrTiN2", "space_group": "P4/nmm", "property": "Seebeck coefficient against doping and temperature", "of": {"carriers": "holes"}, "method": {"name": "Boltzmann equation at a constant relaxation time, on r²SCAN's bands with spin–orbit coupling", "program": "The DFT code and BoltzTraP2 26.3.1"}, "notes": ["BoltzTraP2 interpolated the bands from 235 k-points that symmetry leaves distinct, and misses further points near the edges by about 1 meV.", "Each mass is that of one parabolic band with as many holes and the same conductivity or Seebeck coefficient. Those are of the holes alone, and count the undoped crystal's own among them.", "The values without an axis are for grains of all orientations side by side.", "While one sign of carrier conducts, the coefficient depends on how the relaxation time changes with energy, and not on its length. The second set of values has scattering in proportion to the density of states, which in doped crystals missed measurements by more, nearly always falling short, and sometimes had the wrong sign.", "Doping only moves the Fermi level in the static crystal's bands, which is crude at 10²¹ per cm³. Phonon drag and polarons are left out, and whether the crystal can be so doped or so heated isn't calculated.", "The remaining notes are on the crystal's structure and ground state.", "The gap in r²SCAN is typically 20 to 30% too narrow, by our tests."], "caution": "Some of these results are doubtful; see the notes after them.", "values": {"net_doping_per_cm3": [1e+18, 1e+19, 1e+20, 1e+21], "seebeck_coefficient_microvolt_per_K": {"300 K": [590, 395, 223, 88], "600 K": [716, 518, 324, 148], "900 K": [726, 572, 376, 187]}, "seebeck_coefficient_with_scattering_by_density_of_states_microvolt_per_K": {"300 K": [452, 262, 111, 52], "600 K": [604, 408, 224, 93], "900 K": [402, 485, 296, 134]}, "seebeck_coefficient_by_axis_microvolt_per_K": {"a": {"300 K": [584, 389, 217, 87], "600 K": [713, 516, 322, 150], "900 K": [721, 573, 377, 190]}, "c": {"300 K": [652, 458, 279, 89], "600 K": [736, 538, 340, 140], "900 K": [764, 567, 368, 169]}}, "conductivity_over_relaxation_time_1e18_per_ohm_m_s": {"300 K": [0.042, 0.42, 4.2, 39], "600 K": [0.039, 0.39, 3.9, 36], "900 K": [0.037, 0.36, 3.5, 33]}, "conductivity_over_relaxation_time_by_axis_1e18_per_ohm_m_s": {"a": {"300 K": [0.058, 0.58, 5.7, 50], "600 K": [0.052, 0.52, 5.1, 47], "900 K": [0.049, 0.47, 4.6, 44]}, "c": {"300 K": [0.011, 0.11, 1.2, 17], "600 K": [0.014, 0.14, 1.4, 15], "900 K": [0.013, 0.13, 1.3, 13]}}, "undoped_seebeck_coefficient_microvolt_per_K": {"600 K": -310, "900 K": -187}, "undoped_seebeck_coefficient_with_scattering_by_density_of_states_microvolt_per_K": {"600 K": -889, "900 K": -641}, "undoped_seebeck_coefficient_by_axis_microvolt_per_K": {"a": {"600 K": -377, "900 K": -235}, "c": {"600 K": 1294, "900 K": 952}}, "undoped_conductivity_over_relaxation_time_1e18_per_ohm_m_s": {"600 K": 0.00016, "900 K": 0.012}, "undoped_conductivity_over_relaxation_time_by_axis_1e18_per_ohm_m_s": {"a": {"600 K": 0.00023, "900 K": 0.018}, "c": {"600 K": 1.9e-05, "900 K": 0.0015}}, "undoped_carriers_of_each_sign_per_cm3": {"600 K": 1400000000000000.0, "900 K": 1.1e+17}, "fermi_level_below_the_valence_band_top_eV": {"300 K": [-0.09, -0.03, 0.04, 0.15], "600 K": [-0.27, -0.15, -0.02, 0.13], "900 K": [-0.47, -0.29, -0.11, 0.1]}, "conductivity_mass_in_electron_masses": {"300 K": [0.66, 0.67, 0.67, 0.72], "600 K": [0.72, 0.72, 0.73, 0.78], "900 K": [0.79, 0.79, 0.8, 0.85]}, "seebeck_mass_in_electron_masses": {"300 K": [2.1, 2.2, 2.5, 3.1], "600 K": [2.8, 2.8, 2.9, 3.0], "900 K": [2.9, 2.9, 2.9, 2.9]}, "highest_power_factor_over_relaxation_time_1e10_W_per_m_K2_s": {"300 K": 32, "600 K": 80, "900 K": 120}, "doping_at_that_power_factor_per_cm3": {"300 K": 6e+20, "600 K": 1e+21, "900 K": 1e+21}, "seebeck_coefficient_at_that_power_factor_microvolt_per_K": {"300 K": 119, "600 K": 148, "900 K": 187}, "gap_of_these_bands_eV": 1.16}, "structure": {"origin_choice": 2, "cell": {"a": 3.879, "c": 7.706}, "sites": [["Sr", "2c", 0.25, 0.25, 0.3382], ["Ti", "2c", 0.25, 0.25, 0.9133], ["N", "2a", 0.75, 0.25, 0], ["N", "2c", 0.25, 0.25, 0.6765]], "relaxed_in": "r²SCAN", "starting_structure": "a calculated one from the Materials Project"}, "ground_state": {"method": "r²SCAN", "program": "dft", "energy_above_hull_meV_per_atom": 0, "magnetic_order": "none"}, "notes_on_the_results": {"notes": ["The undoped crystal's own electrons and holes change the coefficient by 10 μV/K or more up to 10¹⁸ per cm³ at 900 K, and the second set's often at heavier doping and lower temperature too. Those values hang on the gap, and on giving electrons and holes the same relaxation time. r²SCAN usually makes a gap too narrow. HSE06 gives these bands a gap of 1.94 eV.", "The bands have a gap of 1.16 eV, against a gap of 1.18 eV without spin–orbit coupling.", "Within 0.3 eV of their top, the valence bands have maxima at Γ (one valley), at Γ (one valley, 0.03 eV lower) and at M (one valley, shared by 2 bands, 0.08 eV lower). Valleys with a barrier of under 15 meV between them count as one.", "The undoped values hang on the gap, and the coefficient above all on the assumption that electrons and holes have the same relaxation time. At 600 K they hold only for a perfect crystal, since a real one's defects can outnumber so few carriers. At 600 K the coefficient can be tens of μV/K off, since the sums count no state over 18 kT from the Fermi level. At 300 K the gap is too wide for the sums to give them.", "The highest power factor is sought among the dopings of 10¹⁷ to 10²¹ per cm³ that give the coefficient the carriers' own sign, and leave the Fermi level within 0.5 eV of the gap. At 600 and 900 K it is still rising at one of those limits."], "on_the_method": {"known_error": "In our only tests with gaps over 1 eV in r²SCAN, on three oxides and TiCoSb, whose gaps reach 2.2 eV, it fell short of all 14 measured coefficients, typically by a third."}}, "run_times": {"this_property": ["r²SCAN+SOC single point with band energies, 3 runs (8 atoms, 72 k-points): from 9 s (bands at 50 k-points) to 17 s (bands at 127 k-points) on 16 vCPUs (AMD EPYC), summing to 39 s.", "BoltzTraP2, band interpolation and Boltzmann transport (8 atoms, 6 bands, 235 irreducible k-points): 7 s on 4 vCPUs (Intel Xeon).", "BoltzTraP2, band interpolation and search for valleys (8 atoms, 6 bands, 235 irreducible k-points): 4 s on 4 vCPUs (Intel Xeon).", "Together these used 11 vCPU-minutes."]}}